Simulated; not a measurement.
{"formula": "TeSeBr", "space_group": "Cmcm", "property": "band gap", "method": {"name": "HSE06, without phonons or spin–orbit coupling, but for the values that name the coupling", "program": "dft", "known_error": "In our tests HSE06 closed several narrow gaps, of up to 0.3 eV, and an optical one of 0.75 eV. A zero can also be false where the real crystal has a lower symmetry."}, "notes": ["The calculation keeps the crystal's symmetry, so it could miss a gap that needs orbitals or charges to order, or atoms to pair."], "caution": "The crystal's structure or ground state is in some doubt; see the notes after the results.", "values": {"band_gap_eV": 0.0, "band_gap_with_spin_orbit_eV": 0.0}, "structure": {"cell": {"a": 3.844, "b": 14.682, "c": 6.594}, "sites": [["Te", "4c", 0, 0.1897, 0.25], ["Se", "4c", 0, 0.8165, 0.25], ["Br", "4c", 0, 0.5459, 0.25]], "relaxed_in": "r²SCAN+rVV10", "starting_structure": "a calculated one from the Alexandria database"}, "ground_state": {"method": "r²SCAN+rVV10", "program": "dft", "energy_above_hull_meV_per_atom": 53, "band_gap_eV": 0.0, "band_gap_with_spin_orbit_eV": 0.0, "magnetic_order": "none"}, "notes_on_the_results": {"notes": ["When HSE06 is made self-consistent with spin–orbit coupling, there is still no gap.", "The remaining notes are on the crystal's structure and ground state.", "The crystal's relaxation moved far from the starting structure.", "Another structure of this formula, one from Alexandria in space group P-1, lies 30 meV per atom below the crystal."]}, "run_times": {"this_property": ["HSE06 single point with band energies (6 atoms, 80 k-points, bands at 3 k-points): 33 s on 16 vCPUs (Intel Xeon).", "r²SCAN+SOC single point with band energies (6 atoms, 160 k-points, with a search for the band edges over many further k-points): 13 s on 16 vCPUs (Intel Xeon).", "HSE06+SOC single point with band energies (6 atoms, 80 k-points, bands at 1 k-point): 82 s on 16 vCPUs (Intel Xeon).", "r²SCAN single point, 2 runs (6 atoms): 9 s (48 k-points) and 33 s (480 k-points) on 4 vCPUs (Intel Xeon).", "r²SCAN single point with band energies (6 atoms, 240 k-points, bands at 217 k-points): 9 s on 16 vCPUs (Intel Xeon).", "Together these used 39 vCPU-minutes."]}}